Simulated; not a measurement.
{"formula": "MoCrB2", "space_group": "I-4m2", "property": "Bader charges", "method": {"name": "r²SCAN, with Bader's analysis of the density", "program": "our DFT code", "known_error": "In our tests on over 100 crystals, our DFT code's and VASP's mean charges of an element differed by 0.01 e in the median, and by about 0.3 e at most, in perchlorates, where our DFT code's match a calculation with all the electrons."}, "notes": ["A Bader charge is not an oxidation state: in a salt it's usually smaller, and in an alloy it also counts how the atoms share the space.", "Our own script averages the atoms' charges, and gives any maximum of the density on a bond between two like atoms of a non-metal or metalloid to those atoms.", "Electrons between the atoms, as in an electride, count as an atom's unless the density has a maximum there.", "The remaining notes are on the crystal's structure and ground state.", "r²SCAN puts the magnetic metals Cr, Fe and Co too low in energy beside many of their compounds, so one that has been made can seem unstable, most of all where that element is among its competing phases.", "r²SCAN can give a metal moments that are too large, or that the real one lacks, and can choose the wrong order."], "values": {"mean_charges_e": {"Mo": 0.72, "Cr": 0.89, "B": -0.8}, "mean_basin_volumes_Å3": {"Mo": 12.3, "Cr": 9.1, "B": 8.2}}, "structure": {"cell": {"a": 3.046, "c": 16.294}, "sites": [["Mo", "4e", 0, 0, 0.1955], ["Cr", "4f", 0, 0.5, 0.0516], ["B", "4e", 0, 0, 0.3515], ["B", "4f", 0, 0.5, 0.5861]], "relaxed_in": "r²SCAN", "starting_structure": "a calculated one from the Open Quantum Materials Database"}, "ground_state": {"method": "r²SCAN", "program": "our DFT code", "energy_above_hull_meV_per_atom": 16, "magnetic_order": "antiferromagnetic"}, "run_times": {"this_property": ["Our DFT code, r²SCAN single point with Bader charges (16 atoms, 540 k-points, spin-polarised): 42 s on 16 vCPUs (AMD EPYC)."]}}